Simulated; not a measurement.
{"formula": "C22H22N2O6", "space_group": "P-1", "property": "band gap", "method": {"name": "HSE06, without phonons or spin–orbit coupling, but for the values that name the coupling", "program": "dft", "known_error": "In our tests on crystals of molecules or rare-gas atoms, HSE06's gap was 2 to 4.6 eV narrower than our G₀W₀'s and 3.8 narrower than one measured band gap, though 0.3 above one edge of absorption."}, "notes": ["HSE06's band edges were sought on its k-mesh, at points where the ground state's bands lie at or near their edges, and where its own levels pointed to a narrower gap. So a place that symmetry doesn't fix is usually taken from those bands, and is only rough.", "Coordinates of k are in the reciprocal axes of the conventional cell."], "values": {"band_gap_eV": 4.79, "gap_type": "indirect", "valence_top_at": "zone-boundary point k = (0, 0.5, −0.5)", "conduction_bottom_at": "zone-boundary point k = (0.5, −0.5, 0)", "least_direct_gap_eV": 4.95, "least_direct_gap_at": "near k = (0.3, −0.46, 0.2)", "band_gap_with_spin_orbit_eV": 4.79}, "structure": {"cell": {"a": 6.95, "b": 7.599, "c": 9.012, "alpha": 94.22, "beta": 97.38, "gamma": 99.59}, "sites": [["C", "2i", 0.0266, 0.3154, 0.4223], ["C", "2i", 0.0574, 0.6261, 0.3227], ["C", "2i", 0.0791, 0.5493, 0.6758], ["C", "2i", 0.085, 0.7453, 0.4525], ["C", "2i", 0.1584, 0.67, 0.2036], ["C", "2i", 0.2119, 0.9087, 0.4624], ["C", "2i", 0.2221, 0.0974, 0.8776], ["C", "2i", 0.2606, 0.5145, 0.6093], ["C", "2i", 0.2861, 0.8338, 0.214], ["C", "2i", 0.2786, 0.2006, 0.0296], ["C", "2i", 0.3127, 0.9528, 0.3426], ["H", "2i", 0.0369, 0.2026, 0.344], ["H", "2i", 0.0634, 0.0547, 0.8537], ["H", "2i", 0.1249, 0.6163, 0.7891], ["H", "2i", 0.1384, 0.5764, 0.1039], ["H", "2i", 0.2319, 1.0012, 0.563], ["H", "2i", 0.2734, 0.1835, 0.7934], ["H", "2i", 0.2969, -0.018, 0.8729], ["H", "2i", 0.3638, 0.8671, 0.1204], ["H", "2i", 0.3414, 0.3887, 0.4283], ["H", "2i", 0.4117, 0.0805, 0.3499], ["H", "2i", 0.4939, 0.6952, 0.8267], ["O", "2i", 0.1631, 0.2489, 0.1076], ["O", "2i", 0.4305, 0.593, 0.6627], ["O", "2i", 0.4734, 0.2355, 0.0712], ["N", "2i", 0.227, 0.3955, 0.4886]], "relaxed_in": "r²SCAN+rVV10", "starting_structure": "a measured one from the Crystallography Open Database"}, "ground_state": {"method": "r²SCAN+rVV10", "program": "dft", "energy_above_hull_meV_per_atom": 155, "band_gap_eV": 3.97, "magnetic_order": "none"}, "notes_on_the_results": {"notes": ["Spin–orbit coupling doesn't change the gap in r²SCAN on this structure, and so is taken not to change HSE06's.", "The remaining notes are on the crystal's structure and ground state.", "Its volume ends 9% smaller than in the measured structure from which it began. The calculation leaves out thermal and zero-point expansion."]}, "run_times": {"this_property": ["HSE06 single point with band energies (52 atoms, 12 k-points, bands at 7 k-points): 33 s on 16 vCPUs (Intel Xeon).", "r²SCAN single point, 2 runs (52 atoms): 8 s (24 k-points) and 22 s (80 k-points) on 16 vCPUs (Intel Xeon).", "r²SCAN single point with band energies, 3 runs (52 atoms, 24 k-points): from 9 s (bands at 15 k-points) to 48 s (bands at 106 k-points) on 16 vCPUs (Intel Xeon), summing to 80 s.", "r²SCAN+SOC single point with band energies (52 atoms, 24 k-points, with a search for the band edges over many further k-points): 31 s on 16 vCPUs (Intel Xeon).", "Together these used 46 vCPU-minutes.", "Of these, the runs added for a study of the band edges with spin–orbit coupling (methods run: r²SCAN, r²SCAN+SOC) used 38 vCPU-minutes.", "A calculation may also rest on runs that weren't added for it."]}}